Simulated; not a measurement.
{"formula": "Mg6Zn5In", "space_group": "P2/m", "property": "plasma frequency and Fermi velocity", "method": {"name": "r²SCAN", "program": "The DFT code and BoltzTraP2 26.3.1", "known_error": "In our tests on 28 metals, its plasma frequencies missed the measured ones by 13% in the median and were mostly too high, most of all in the magnets Fe and FeSn, at 1.7 and 2.6 times the measured."}, "notes": ["BoltzTraP2 interpolated the bands from 15314 irreducible k-points. The sums over the Fermi surface are at 300 K, without spin–orbit coupling. The plasma frequency is Drude's, unscreened. All electrons are taken to have one mean free path λ, which isn't calculated. Correlations that make electrons heavier are left out."], "values": {"plasma_frequency_eV": 8.23, "rms_fermi_velocity_1e5_m_per_s": 12.6, "resistivity_times_mean_free_path_1e-16_ohm_m2": 9.51, "lowest_plasma_frequency_eV": 8.04, "highest_plasma_frequency_eV": 8.39, "resistivity_times_mean_free_path_along_best_axis_1e-16_ohm_m2": 9.19, "resistivity_times_mean_free_path_along_worst_axis_1e-16_ohm_m2": 9.97}, "structure": {"cell": {"a": 4.557, "b": 7.053, "c": 7.178, "beta": 107.65}, "sites": [["Mg", "2i", 0, 0.2328, 0], ["Mg", "4o", 0.327, 0.2414, 0.6579], ["Zn", "1d", 0.5, 0, 0], ["Zn", "2m", 0.1693, 0, 0.3325], ["Zn", "2n", 0.1683, 0.5, 0.3334], ["In", "1e", 0.5, 0.5, 0]], "relaxed_in": "r²SCAN", "starting_structure": "a calculated one from the Alexandria database"}, "ground_state": {"method": "r²SCAN", "program": "dft", "energy_above_hull_meV_per_atom": 79, "magnetic_order": "none"}, "notes_on_the_results": {"notes": ["The plasma frequency is 8.39 eV along b, 8.26 at 4° from the normal to the bc plane and 8.04 at 4° from c, with a root mean square of 8.23. On their own k-mesh, these sums have 0.30 states per eV and atom at the Fermi level.", "The resistivity times λ is 9.19 × 10⁻¹⁶ Ω m² along b, 9.41 at 8° from a and 9.97 at 8° from the normal to the ab plane, with a harmonic mean of 9.51."]}, "run_times": {"this_property": ["r²SCAN single point with band energies, 20 runs (12 atoms, 192 k-points): from 13 s (bands at 108 k-points) to 61 s (bands at 1,974 k-points) on 16 vCPUs (AMD EPYC), summing to 12 min.", "BoltzTraP2, band interpolation and Boltzmann transport, 4 runs (12 atoms, 9 bands): from 17 s (108 irreducible k-points) to 24 s (1,974 irreducible k-points) on 4 vCPUs (AMD EPYC), summing to 79 s.", "BoltzTraP2, band interpolation and Boltzmann transport, 2 runs (12 atoms, 10 bands): 87 s (5,463 irreducible k-points) and 13 min (15,314 irreducible k-points) on 32 vCPUs (AMD EPYC).", "Together these used 11 vCPU-hours."]}}